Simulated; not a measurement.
{"formula": "MgTiO(BO3)", "space_group": "Pmc2_1", "property": "orbital make-up of the electronic states", "method": {"name": "r²SCAN+U (U = 1.4 eV on Ti), with Löwdin's projections of the states", "program": "our DFT code", "known_error": "In our tests on eleven compounds of Cr to Ni, VASP's U, which acts on other orbitals than our DFT code's, gave the d states 1 to 9 points more of the valence edge, in one made the lowest empty state another band's, and moved the d states' centre up by up to 0.4 eV and the anion's p down by up to 0.6 in the five where those were compared, while another choice of orbitals often changes a share by 10 to 60% of itself."}, "notes": ["Our DFT code projects the states on free atoms' orbitals, made orthogonal by Löwdin's method, and our own script averages over energy, so counts and shares are approximate.", "A shell's centre is the mean energy of the middle 80% of its filled states, over all its element's atoms, and its marks are the means around their 10% and 90% points. Its count includes its share of the bonds, so a formally empty shell has one too.", "What a shell has below the lowest energy that is counted, as in the 2s bands of N, O and F, is left out, so its count can be short.", "Energies are from the valence-band top, and states are counted down to −12 eV. A shell may have gaps between its marks, so its centre is a mean and needn't be a level. Weight in a distant band can pull a mark far out, and the centre too.", "The U lowers the filled states of the shell that it acts on and raises the empty ones, so these figures depend on its size.", "The shares of the highest filled and the lowest empty state are means over any states that are degenerate with them. Those within 0.3 eV can differ, since a flatter band nearby can outweigh that state.", "The rest of the states lies in shells that aren't named, such as most elements' outer s, or in no orbital, as between the atoms. Most metals' empty p shells aren't projected on, so their neighbours' counts and shares take in part of that weight.", "The remaining notes are on the crystal's structure and ground state.", "r²SCAN+U can choose the wrong magnetic order, or give one to a crystal that really has none.", "A U can give moments to a compound with one d electron that really has none, as it does the metal SrVO₃, and VO₂, whose ions really pair."], "caution": "The crystal's structure or ground state is in some doubt; see the notes after the results.", "values": {"filled_shells": {"Ti 3d": {"electrons_per_atom": 2.1, "centre_eV": -3.24, "lower_mark_eV": -7.3, "upper_mark_eV": 0.0}, "B 2p": {"electrons_per_atom": 1.0, "centre_eV": -7.19, "lower_mark_eV": -8.3, "upper_mark_eV": -5.4}, "O 2p": {"electrons_per_atom": 5.1, "centre_eV": -5.24, "lower_mark_eV": -8.2, "upper_mark_eV": -3.2}}, "shares_within_0.3_eV_of_the_valence_band_top_percent": {"Ti 3d": 85, "O 2p": 12, "the rest": 2}, "shares_within_0.3_eV_of_the_conduction_band_bottom_percent": {"Ti 3d": 88, "O 2p": 8, "B 2p": 1, "the rest": 2}, "shares_of_the_highest_filled_state_percent": {"Ti 3d": 85, "O 2p": 13, "the rest": 2}, "shares_of_the_lowest_empty_state_percent": {"Ti 3d": 90, "O 2p": 7, "B 2p": 1, "the rest": 2}}, "structure": {"cell": {"a": 3.151, "b": 9.43, "c": 9.321}, "sites": [["Mg", "2a", 0, 0.0544, 0], ["Mg", "2a", 0, 0.3181, 0.4773], ["Ti", "2b", 0.5, 0.1788, 0.7178], ["Ti", "2b", 0.5, 0.4482, 0.2009], ["B", "2a", 0, 0.371, 0.9312], ["B", "2b", 0.5, 0.1293, 0.2638], ["O", "2a", 0, 0.1373, 0.6002], ["O", "2a", 0, 0.2398, 0.8669], ["O", "2a", 0, 0.3818, 0.077], ["O", "2a", 0, 0.495, 0.8511], ["O", "2b", 0.5, 0.0067, 0.3476], ["O", "2b", 0.5, 0.1202, 0.1195], ["O", "2b", 0.5, 0.2619, 0.3327], ["O", "2b", 0.5, 0.3729, 0.6123]], "relaxed_in": "r²SCAN+U (U = 1.4 eV on Ti)", "starting_structure": "a calculated one from the Alexandria database"}, "ground_state": {"method": "r²SCAN+U", "program": "our DFT code", "energy_above_hull_meV_per_atom": 0, "magnetic_order": "antiferromagnetic"}, "notes_on_the_results": {"notes": ["The remaining notes are on the crystal's structure and ground state.", "The electrons with a U may settle in several states, and this is the lowest that a search found in this cell."]}, "run_times": {"this_property": ["Our DFT code, r²SCAN+U single point with density of states (56 atoms, 36 k-points, 324-point k-mesh for the density of states, spin-polarised): 6.5 min on 16 vCPUs (AMD EPYC)."]}}